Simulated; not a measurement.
{"film": "amorphous In–Zn oxide (In:Zn = 2:1)", "defect": "one added H", "method": "Plane-wave PAW DFT in VASP 6.6.1, with the potentials In_d, Ga_d_GW, Zn, O and H, at 450 eV, in a periodic amorphous cell of about 72 metal atoms, made self-consistent at the one k-point (¼, ¼, ¼). Each run begins with a rough one in PBEsol, which in a charged cell gives a BRMIX warning, as it starts from neutral atoms. Every run is a single point at a structure that r²SCAN relaxed in our DFT code, in a cell that a learned potential had quenched. A defect's structure is a minimum from a search about one site. It needn't be the lowest there, nor its charge the stable one. The cell has one defect for about 100 O, and a uniform background cancels any charge. Its O are matched to the perfect film's by the least movement, which also names any vacant site, and a distance from the defect is from the nearest of that site and its H. r²SCAN and LAK are meta-GGAs, and HSE06 is a screened hybrid. A quadrupole coupling, as NMR sees it, is C_Q = eQV_zz/h, where V_zz is the largest principal value in size of the electric field gradient at the nucleus, with the atoms at rest and no spin. η is that tensor's asymmetry, from 0 to 1, and near 1 the sign of C_Q means little. Q is 2.85783 for ²H, −25.58 for ¹⁷O, 772 for ¹¹⁵In, 107 for ⁷¹Ga and 122 for ⁶⁷Zn, in mb (Pyykkö, Mol. Phys. 116, 1328, 2018), the last good to 8%. The cores are frozen, so their polarisation is left out. The atoms described are any H, any hydroxyl's O, the nearest metal to any H on metal and, where electrons are trapped, the nearby metal or pair of metals whose spheres gain most s electrons in r²SCAN. Beside an H, those must also match the metals that hold the electrons in our DFT code. If that leaves no O or no metal, the most changed one is added, which is that within 4 Å whose 1s level the defect moves most, up or down. In, Ga and Zn count as bonded to O within 2.65, 2.35 and 2.5 Å, and to H within 2.45, 2.2 and 2.25, and H to O within 1.3.", "film's_making": "The film is modelled by 8 cubic, periodic and stoichiometric cells of 168 atoms, with no surface and no hydrogen of their own. A learned potential cooled each from a melt, at 30 K/ps from 1,900 to 700 K, at no pressure. Most compositions were cooled more slowly, but those like this one then tend to crystallise. r²SCAN relaxed the cells to zero pressure, though a cube keeps a shear stress of about 1 GPa, and aged them: it put a vacancy (neutral, and +2) or a proton at each O, or a hydride beside each metal atom, relaxed, undid that and relaxed again, and kept any form that was over 0.04 eV lower with no O–O or metal–metal bond. A wider search can still find lower ones. A sputtered or ALD film isn't made so, and its structure may differ.", "known_errors": "Against PySCF's r²SCAN with all electrons in 11 small molecules, the gradients at In, Ga and Zn were on average 10 to 12% too small with the usual potentials, and 2 to 4% with semicore ones, which free the next s and p shells. With either they were about 4% too small at O, and 3% too large at H. In four cells of amorphous InGaZnO₄, semicore potentials raised In's by 10%, Ga's by 9% and Zn's by 4%. No value here is corrected for that. In five defects' cells with the usual potentials, a cutoff of 600 eV or four k-points moved an element's in r²SCAN by under 1% on average. No larger cell was tried, and no second code has repeated a film.", "lab_check": "Against seven measured couplings of Zn, Ga and O in crystalline oxides and hydroxides, r²SCAN's median miss was 20%, which misses our bar of 15%, LAK's 20% and HSE06's 18%. r²SCAN's were 20 to 26% too small at three Ga, 43% at the one Zn, and up to 17% too large at three O. With semicore potentials, which we tried afterwards, its median miss was 18%. We found none at In or H, or in a film.", "series": "Quadrupole couplings: added H atoms in amorphous In–Zn oxide (In:Zn = 2:1)", "cell": {"name": "cell 7, site 78", "atoms_with_no_defect": "In48 Zn24 O96", "side_Å": 13.01, "film's_density_g/cm³": 6.48}, "charge": "−1", "hydrogen_is": "a hydroxyl", "atoms_within_4_Å_of_the_defect_or_described_below,_by_their_numbers_in_this_cell,_xyz_in_Å": "H 168: 0.00 0.00 0.00; O 104: 0.32 -0.57 0.74; O 106: -0.56 1.42 -0.94; Zn 69: 1.44 1.00 1.22; Zn 60: -1.48 -1.81 0.37; O 78: -1.55 -1.23 -1.65; In 32: -0.22 0.37 -2.71; In 22: 2.12 -1.84 0.16; O 122: 2.80 0.36 -0.04; O 136: -2.75 -0.33 0.82; In 29: -2.51 1.39 -0.45; O 151: 1.25 -1.13 -2.41; O 129: 0.26 -3.01 -0.16; O 130: 0.53 2.48 1.93; In 5: -0.09 -2.72 -2.23; Zn 68: 0.08 3.12 -1.78; O 156: 1.16 2.00 -3.02; In 28: 2.92 1.87 -1.61; O 123: 1.73 3.45 -0.79; In 17: -0.33 -1.94 3.48", "about_this_form": ["In r²SCAN this form's highest filled level lies over the conduction edge or within 0.3 eV of it, so in a larger cell the band may take its electrons.", "Its H is bonded as at charge +1, and metals nearby trap the two further electrons. Except in Ga-rich films with no In, such forms nearly always lie over their site's form at +1 in HSE06, even with the Fermi level at the conduction edge."], "nuclei": [{"nucleus": "²H of atom 168", "is": "a hydroxyl's H", "neighbours_(and_how_many_O_each_metal_has)": "nearest O at 0.990 and 1.79 Å; its O has Zn at 1.98 Å (4 O), Zn at 2.22 Å (5 O), In at 2.28 Å (6 O)", "C_Q_MHz": {"r²SCAN": 0.226, "LAK": 0.225, "HSE06": 0.228}, "η": {"r²SCAN": 0.07, "LAK": 0.08, "HSE06": 0.07}}, {"nucleus": "¹⁷O of atom 104", "is": "a hydroxyl's O", "neighbours_(and_how_many_O_each_metal_has)": "Zn at 1.98 Å (4 O), Zn at 2.22 Å (5 O), In at 2.28 Å (6 O); H at 0.990 Å", "from_the_defect_Å": 0.99, "in_the_perfect_film": "Zn at 2.01 Å (4 O), In at 2.09 Å (4 O), Zn at 2.20 Å (5 O), In at 2.42 Å (6 O)", "moved_from_there_Å": 1.04, "in_the_perfect_film_in_r²SCAN": {"C_Q_MHz": -4.46, "η": 0.26}, "C_Q_MHz": {"r²SCAN": -5.04, "LAK": -5.37, "HSE06": -5.06}, "η": {"r²SCAN": 0.43, "LAK": 0.36, "HSE06": 0.45}}, {"nucleus": "¹¹⁵In of atom 17", "is": "a metal with a share of the trapped electrons", "neighbours": "O at 2.09, 2.12 and 2.16 Å; nearest metal Zn at 3.31 Å", "from_the_defect_Å": 3.99, "in_the_perfect_film": "O at 2.04, 2.07, 2.09 and 2.09 Å; nearest metal Zn at 3.32 Å", "moved_from_there_Å": 0.18, "s_electrons_gained_in_r²SCAN": 0.18, "in_the_perfect_film_in_r²SCAN": {"C_Q_MHz": 117, "η": 0.64}, "C_Q_MHz": {"r²SCAN": 157, "LAK": 155, "HSE06": 162}, "η": {"r²SCAN": 0.49, "LAK": 0.51, "HSE06": 0.5}}], "other_atoms_within_4_Å": {"columns": "the atom (and its neighbours), its distance from the defect in Å, C_Q in MHz in the perfect film in r²SCAN, the same here in r²SCAN, LAK and HSE06, and η here in r²SCAN", "rows": ["O 106 (In2Zn) 1.79 -2.93 -2.86 -2.68 -3.00 0.50", "Zn 69 (4 O) 2.14 27.6 36.3 36.9 36.5 0.65", "Zn 60 (5 O) 2.36 -12.6 20.1 20.5 19.7 0.26", "O 78 (In3Zn) 2.58 1.37 1.30 1.28 1.32 0.75", "In 32 (5 O) 2.74 -212 -243 -242 -257 0.41", "In 22 (6 O) 2.82 -155 -188 -185 -199 0.90", "O 122 (In3Zn) 2.82 -3.64 -2.12 -2.01 -2.25 0.65", "O 136 (In2Zn2) 2.89 -1.64 -1.74 -1.63 -1.86 0.50", "In 29 (4 O) 2.90 -352 -350 -348 -370 0.47", "O 151 (In3) 2.93 3.00 -1.92 -1.77 -2.01 0.89", "O 129 (In3Zn) 3.03 2.23 1.84 1.78 1.97 0.27", "O 130 (In3Zn) 3.19 -2.03 -2.42 -2.25 -2.56 0.36", "In 5 (5 O) 3.51 196 211 208 221 0.88", "Zn 68 (4 O) 3.60 -21.6 -22.4 -22.6 -23.6 0.74", "O 156 (In2Zn2) 3.80 2.38 2.11 2.10 2.13 0.62", "In 28 (6 O) 3.83 155 123 123 130 0.80", "O 123 (In3Zn) 3.94 -1.93 -1.83 -1.67 -1.99 0.55"]}, "run_times": ["r²SCAN ground state, with core levels and field gradients, in VASP, 2 runs (168 to 169 atoms): 581 to 639 s each on 16 vCPUs (AMD EPYC).", "LAK ground state, with core levels and field gradients, in VASP (169 atoms): 818 s on 16 vCPUs (Intel Xeon).", "HSE06 ground state, with core levels and field gradients, in VASP (169 atoms): 2,862 s on 16 vCPUs (Intel Xeon)."]}